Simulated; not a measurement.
{"formula": "Y4Fe4Ga", "space_group": "C2/m", "property": "magnetic ground state among collinear orders", "method": {"name": "r²SCAN", "program": "dft", "known_error": "On metals of V to Ni other than oxides and halides in our tests, it told rightly whether a magnet has a net moment or is an antiferromagnet in 82 of 96, made strong magnets' net moments 14% too large on average, and gave moments to 13 of 22 that have no magnetic order. Its competing phases and elements may have used any of our builds. Put on one zero, their energies agreed within 0.13 meV per atom in nine of ten, but about one magnetic run in fifty ended in another state."}, "notes": ["The moments are spins alone, and a site's is that within a sphere whose radius is about 0.4 of its atom's shortest bond.", "A label such as Y1 counts that element's sites, in the structure's order.", "r²SCAN puts the magnetic metals Cr, Fe and Co too low in energy beside many of their compounds, so one that has been made can seem unstable, most of all where that element is among its competing phases.", "Plain r²SCAN's moments in the antiferromagnetic metals that we tested were about right where the measured ones are large, but 1 to 2 μB too high where those are about 2 μB or less. Plain r²SCAN also gives moments, small or large, to many metals that have no magnetic order."], "caution": "Some of these results are doubtful; see the notes after them.", "structure": {"cell": {"a": 10.58, "b": 4.304, "c": 8.607, "beta": 107.63}, "sites": [["Y", "4i", 0.1059, 0, 0.3805], ["Y", "4i", 0.2316, 0, 0.8362], ["Fe", "4i", 0.4059, 0, 0.3845], ["Fe", "4i", 0.4677, 0, 0.1401], ["Ga", "2a", 0, 0, 0]], "relaxed_in": "r²SCAN", "starting_structure": "a guess, made by putting other elements into another crystal's structure, and relaxing or resizing it with learned potentials"}, "values": {"magnetic_order": "antiferromagnetic", "kind_of_order_is_decided_in_this_method": true, "net_moment_μB_per_formula_unit": 0.0, "site_moments_μB": {"Y1": [0.08, -0.08], "Fe1": [2.51, -2.51], "Fe2": [2.55, -2.55]}, "list_of_orders": [{"order": "the ground state's order (spins opposed in none of the Fe1–Fe1 pairs at 2.35 Å, none of the Fe1–Fe2 pairs at 2.38 Å, all of the Fe2–Fe2 pairs at 2.70 Å and all of the Fe1–Fe1 pairs at 4.30 Å)", "energy_meV_per_magnetic_atom": -58}, {"order": "spins opposed in none of the Fe1–Fe1 pairs at 2.35 Å, none of the Fe1–Fe2 pairs at 2.38 Å, all of the Fe2–Fe2 pairs at 2.70 Å and none of the Fe1–Fe1 pairs at 4.30 Å", "energy_meV_per_magnetic_atom": -33}, {"order": "spins opposed in none of the Fe1–Fe1 pairs at 2.35 Å, none of the Fe1–Fe2 pairs at 2.38 Å, none of the Fe2–Fe2 pairs at 2.70 Å and all of the Fe1–Fe1 pairs at 4.30 Å", "energy_meV_per_magnetic_atom": -32}, {"order": "parallel spins", "energy_meV_per_magnetic_atom": 0}, {"order": "spins opposed in all of the Fe1–Fe1 pairs at 2.35 Å, none of the Fe1–Fe2 pairs at 2.38 Å, all of the Fe2–Fe2 pairs at 2.70 Å and none of the Fe1–Fe1 pairs at 4.30 Å", "energy_meV_per_magnetic_atom": 40}]}, "ground_state": {"method": "r²SCAN", "program": "dft", "energy_above_hull_meV_per_atom": 165}, "notes_on_the_results": {"notes": ["By their coarse meshes of k-points, the list's energies can be several meV off.", "Spins are parallel out to 2.38 Å, and opposed in all of the Fe2–Fe2 pairs at 2.70 Å and in none of the Fe1–Fe2 pairs at 3.90 Å. The spins form (1 1 −1) layers 1.3 Å apart, three up and three down.", "This is the lowest state found from 35 collinear starts. The list's distances and energies, per Fe, are from rougher runs with fewer k-points, on one structure close to the final one. With the two compared states relaxed and with the full k-points, this state lies 47 meV per Fe below parallel spins. The list leaves out further states, from +80 up.", "In its magnetic order, a distortion shifts atoms by up to 0.01 Å, which is averaged out in the structure that is given."]}}